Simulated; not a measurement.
{"formula": "Ba4SnP4", "space_group": "P4_2/nmc", "property": "Mössbauer parameters", "of": {"nucleus": "119Sn"}, "method": {"name": "r²SCAN+rVV10", "program": "dft", "known_error": "In our tests its isomer shifts missed 27 measured ones by 0.12 mm/s on average, and its splittings were typically a quarter off, and too large for tin(II)."}, "notes": ["The parameters are for atoms at rest. Velocities are for the γ ray of 23.87 keV. The splitting has the sign of eQVzz, for the excited level's tabulated quadrupole moment Q of −132 mb (Stone, IAEA, INDC(NDS)-0833, 2021).", "The isomer shift is against CaSnO₃ or SnO₂, from the density at the nucleus by a straight line that is fitted to the measured shifts of 27 sites. How well it ranks similar crystals hasn't been tested.", "Spin–orbit coupling is left out, which can move the gradients at and beside Sn. In our tests it moved some heavy elements' by next to nothing, and Bi's in Bi₂Se₃ by over half."], "caution": "The crystal's structure or ground state is in some doubt; see the notes after the results.", "structure": {"origin_choice": 2, "cell": {"a": 9.259, "c": 6.888}, "sites": [["Ba", "8g", 0.25, 0.021, 0.5767], ["Sn", "2a", 0.75, 0.25, 0.75], ["P", "8g", 0.25, 0.5231, 0.0434]], "relaxed_in": "r²SCAN+rVV10", "starting_structure": "a calculated one from the Alexandria database"}, "values": {"sites": {"Sn": {"isomer_shift_mm_per_s": 1.59, "quadrupole_splitting_mm_per_s": 0.0, "Vzz_1e21_V_per_m2": 0.021, "asymmetry": 0, "Vzz_axis": "along c"}}}, "ground_state": {"method": "r²SCAN+rVV10", "program": "dft", "energy_above_hull_meV_per_atom": 32, "magnetic_order": "none"}, "notes_on_the_results": {"notes": ["By Löwdin's projections, Sn's valence shell holds 1.15 s and 2.31 p electrons, of which the p orbital along the axis of Vzz holds 0.77 electrons, and the two across it 0.77 each on average. These counts move charge from anions to cations, so they compare only between sites with like neighbours, and to about 0.03 electron. In our tests an imbalance of under 0.2 electron followed the gradient poorly. In a few test crystals an s electron was worth about +3.6 mm/s of shift, and a p electron −0.4.", "The remaining notes are on the crystal's structure and ground state.", "At its size, the gap in r²SCAN+rVV10 is typically 20 to 40% too narrow, by our tests, and can be under half the real one."]}, "run_times": {"this_property": ["r²SCAN+rVV10 single point with electric field gradients (18 atoms, 72 k-points): 31 s on 4 vCPUs (AMD EPYC).", "r²SCAN+rVV10 single point (18 atoms, 72 k-points): 37 s on 4 vCPUs (AMD EPYC).", "Together these used 4.5 vCPU-minutes."]}}